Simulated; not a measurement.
{"formula": "BaHfSe3", "space_group": "C2/c", "property": "spin–orbit splittings at the band edges", "method": {"name": "r²SCAN with spin–orbit coupling", "program": "dft", "known_error": "In our tests on 11 semiconductors with no atom heavier than tellurium, r²SCAN's split-off energies were typically 5% under the measured ones (in Carrier and Wei, arXiv:cond-mat/0403409), while its gaps are usually too narrow, and its spin splittings have had only one test against measurement (Sakano et al., arXiv:1205.3005)."}, "notes": ["The bands, and so the gap, were made self-consistent with spin–orbit coupling, with no atom moved.", "The crystal has an inversion, which with time reversal keeps every level twofold, so no band's spins are split.", "The remaining notes are on the crystal's structure and ground state.", "The ground state's two gaps alone don't show whether spin–orbit coupling has inverted the bands.", "With spin–orbit coupling a gap in r²SCAN+rVV10 is usually too narrow, unless the bands are inverted, so it needn't be nearer the real one than the gap without."], "caution": "Some of these results are doubtful; see the notes after them.", "values": {"r²SCAN_gap_without_the_coupling_eV": 0.2, "r²SCAN_gap_with_the_coupling_eV": 0.07, "valence_top_at": "Γ", "conduction_bottom_at": "Γ", "valence_spin_splitting_meV": 0, "valence_spin_splitting_coefficient_α_eV_Å": 0, "conduction_spin_splitting_meV": 0, "conduction_spin_splitting_coefficient_α_eV_Å": 0}, "structure": {"cell": {"a": 7.156, "b": 12.408, "c": 6.467, "beta": 100.46}, "sites": [["Ba", "4e", 0, 0.3238, 0.25], ["Hf", "4a", 0, 0, 0], ["Se", "4e", 0, 0.8285, 0.25], ["Se", "8f", 0.2388, 0.4167, 0.6973]], "relaxed_in": "r²SCAN+rVV10", "starting_structure": "a calculated one from the Alexandria database"}, "ground_state": {"method": "r²SCAN+rVV10", "program": "dft", "energy_above_hull_meV_per_atom": 44, "magnetic_order": "none"}, "notes_on_the_results": {"notes": ["In so narrow a gap the coupling may have inverted the bands, which this calculation doesn't check.", "Without the coupling, the valence edge at Γ has three levels within 195 meV. With it, the second pair of levels there lies 239 meV lower than the first, and the third 345 meV lower. The closest fit to one threefold level has a split-off energy of 193 meV. That doesn't count as a value, since the fit misses one of the levels by 89 meV.", "Without the coupling, the conduction edge isn't a threefold level that lies clear of the other bands, so it gets no split-off energy.", "The remaining notes are on the crystal's structure and ground state.", "The crystal lies 44 meV per atom above another structure of this formula, one from our own calculations in space group Pnma.", "In r²SCAN+rVV10, a gap as narrow as this crystal's is often half the real one, or less."]}, "run_times": {"this_property": ["r²SCAN single point, 2 runs (10 atoms): 10 s (36 k-points) and 24 s (135 k-points) on 4 vCPUs (AMD EPYC).", "r²SCAN single point with band energies (10 atoms, 80 k-points, bands at 146 k-points): 16 s on 16 vCPUs (AMD EPYC).", "r²SCAN single point with band energies (10 atoms, 80 k-points, bands at 13 k-points): 19 s on 4 vCPUs (AMD EPYC).", "r²SCAN+SOC single point with band energies (10 atoms, 75 k-points, with a search for the band edges over many further k-points): 20 s on 16 vCPUs (AMD EPYC).", "Together these used 13 vCPU-minutes."]}}